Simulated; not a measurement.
{"formula": "MoOF3", "space_group": "Cm", "property": "magnetic ground state among collinear orders", "method": {"name": "r²SCAN+U+rVV10 (U = 2.7 eV on Mo)", "program": "dft", "known_error": "On oxides and halides with a U in our tests, it told rightly whether a magnet has a net moment or is an antiferromagnet in 158 of 184, missed measured ordered moments by 0.3 μB on average, and gave an order to 10 of 11 that really have none. Its competing phases and elements may have used one too. Put on one zero, their energies agreed within 0.13 meV per atom in nine of ten, but about one magnetic run in fifty ended in another state."}, "notes": ["The moments are spins alone, and a site's is that within a sphere whose radius is about 0.4 of its atom's shortest bond. That holds only a third to three quarters of a 4d or 5d ion's spin.", "A label such as Mo1 counts that element's sites, in the structure's order.", "With a U, an order of the d orbitals can distort a crystal far more than it really does."], "caution": "Some of these results are doubtful; see the notes after them.", "values": {"magnetic_order": "antiferromagnetic", "kind_of_order_is_decided_in_this_method": true, "net_moment_μB_per_formula_unit": 0.0, "site_moments_μB": {"Mo1": [0.06, -0.06], "Mo2": [0.95, -0.95], "O2": [0.04, -0.04], "O1": [0.09, -0.09]}, "list_of_orders": [{"order": "the ground state's order (spins opposed in half of the Mo2–Mo2 pairs at 4.88 Å and all at 5.57 Å)", "energy_meV_per_magnetic_atom": -24}, {"order": "spins opposed in all of the Mo2–Mo2 pairs at 4.88 Å and half at 5.57 Å", "energy_meV_per_magnetic_atom": -16.2}, {"order": "spins opposed in none of the Mo2–Mo2 pairs at 4.88 Å and half at 5.57 Å", "energy_meV_per_magnetic_atom": -15.6}, {"order": "spins opposed in half of the Mo2–Mo2 pairs at 4.88 Å and 3/4 at 5.57 Å", "energy_meV_per_magnetic_atom": -15.0}, {"order": "parallel spins", "energy_meV_per_magnetic_atom": 0}]}, "structure": {"cell": {"a": 5.554, "b": 8.031, "c": 5.56, "beta": 90.1}, "sites": [["Mo", "2a", 0, 0, 0], ["Mo", "2a", 0.4527, 0, 0.501], ["O", "2a", 0.1994, 0, 0.2407], ["O", "2a", 0.2005, 0, 0.7599], ["F", "2a", 0.7046, 0, 0.2515], ["F", "2a", 0.7093, 0, 0.7652], ["F", "4b", 0.4223, 0.2769, 0.0099], ["F", "4b", 0.4543, 0.2342, 0.5099]], "relaxed_in": "r²SCAN+U+rVV10 (U = 2.7 eV on Mo)", "starting_structure": "a calculated one from the Alexandria database"}, "ground_state": {"method": "r²SCAN+U+rVV10", "program": "dft", "energy_above_hull_meV_per_atom": 2}, "notes_on_the_results": {"notes": ["By their coarse meshes of k-points, the list's energies can be several meV off.", "The crystal's relaxation began in space group Cmcm with 10 atoms in the primitive cell, and didn't keep that symmetry.", "Spins are opposed in half of the Mo2–Mo2 pairs at 4.88 Å and in all at 5.56 Å. The spins form alternating (111) layers, 3.5 Å apart.", "This is the lowest state found from eight collinear starts. The list's distances and energies, per magnetic atom, are from rougher runs with fewer k-points, on the structure relaxed from parallel spins. With the two compared states relaxed and with the full k-points, this state lies 26 meV per magnetic atom below parallel spins. The list leaves out further states, from −6.2 up. The atoms that count as magnetic here are half of the Mo.", "The electrons with a U may settle in several states, and this is the lowest that a search found in this cell. The orbitals with a U have less symmetry than the starting structure, and the atoms were free to follow.", "The gap in r²SCAN+U+rVV10 may be too narrow, but a U on Mo or W can also open a gap in a crystal that is really a metal."]}}